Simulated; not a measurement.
{"formula": "CsH5P2O6", "space_group": "C2/c", "property": "relaxed structure and formation energy", "method": {"name": "r²SCAN", "program": "dft", "known_error": "On oxides and halides in our tests, it missed measured formation enthalpies by 0.07 eV per atom and volumes by 1% on average. Its competing phases and elements may have used one too. Put on one zero, their energies agreed within 0.13 meV per atom in nine of ten, but about one magnetic run in fifty ended in another state."}, "notes": ["The hull is built from a list of measured and predicted phases of these elements, in the same method. Most of those were relaxed by a learned potential and then loosely by DFT, which in a few left the potential's cell as it was.", "The formation energy leaves out zero-point energy, which matters with so much hydrogen.", "A label such as H1 counts that element's sites, in the structure's order.", "The formation energy is relative to bcc Cs, H₂ molecules, black P (measured enthalpies usually start from red P or else from white P, which lies higher) and O₂ molecules.", "Our list of phases has no other structure of this formula, so none was compared.", "The gap in r²SCAN is typically 20 to 30% too narrow, by our tests."], "values": {"formation_energy_eV_per_atom": -1.578, "energy_above_hull_meV_per_atom": 19, "cohesive_energy_eV_per_atom": 4.16, "band_gap_eV": 7.14, "gap_is_direct": true, "least_direct_gap_eV": 7.14, "density_g_per_cm3": 2.62, "volume_Å3_per_atom": 13.38, "magnetic_order": "none", "dimensions_of_bonding": 3, "is_polar": false, "nearest_neighbours_Å": {"H–O": 1.02, "H–P": 1.4, "P–O": 1.5, "Cs–O": 3.13}, "neighbours": {"Cs": "10 O at 3.13 to 3.61 Å [2 more O at 3.99 Å]", "H1": "2 O at 1.20 Å (179° apart)", "H2": "1 P at 1.40 Å", "H3": "1 O at 1.02 Å, facing 1 O at 1.53 Å (O–H···O 172°)", "P": "1 H at 1.40 Å and 3 O (1 at 1.50, 1 at 1.53 and 1 at 1.57 Å)", "O1": "1 H at 1.20 Å, 1 P at 1.53 Å and 2 Cs at 3.15 and 3.61 Å", "O2": "1 H at 1.02 Å, 1 P at 1.57 Å and 1 Cs at 3.50 Å", "O3": "1 P at 1.50 Å and 2 Cs at 3.13 and 3.23 Å"}, "lowest_mixture_of_other_formulas": [{"formula": "Cs(H3PO4)(H2PO4)", "space_group": "P2_1/c", "share_of_atoms": 0.571, "formation_energy_eV_per_atom": -1.805, "structure_is_from": "the Materials Project"}, {"formula": "CsH2PO4", "space_group": "P2_1", "share_of_atoms": 0.286, "formation_energy_eV_per_atom": -1.963, "structure_is_from": "the Materials Project"}, {"formula": "PH3", "space_group": "Pnma", "share_of_atoms": 0.143, "formation_energy_eV_per_atom": -0.032, "structure_is_from": "our own calculations"}], "energy_above_that_mixture_meV_per_atom": 19}, "measured": ["Measured: volume 13.17 Å³/atom (150 K, diffraction)."], "structure": {"cell": {"a": 10.235, "b": 12.148, "c": 6.894, "beta": 119.06}, "sites": [["Cs", "4e", 0, 0.182, 0.25], ["H", "4e", 0, 0.9011, 0.25], ["H", "8f", 0.1396, 0.3449, 0.8696], ["H", "8f", 0.1879, 0.4325, 0.404], ["P", "8f", 0.2329, 0.4049, 0.0609], ["O", "8f", 0.1129, 0.0984, 0.9245], ["O", "8f", 0.1712, 0.4742, 0.518], ["O", "8f", 0.225, 0.3587, 0.2572]], "relaxed_in": "r²SCAN", "before_relaxation": {"source": "a calculated one from the Materials Cloud three-dimensional crystals database, as copied in the data set Massive Atomic Diversity", "space_group": "C2/c", "cell": {"a": 9.759, "b": 12.444, "c": 6.92, "beta": 116.01}, "sites": [["Cs", "4e", 0, 0.1766, 0.25], ["H", "4e", 0, 0.8883, 0.25], ["H", "8f", 0.1228, 0.3524, 0.899], ["H", "8f", 0.1937, 0.4303, 0.43], ["P", "8f", 0.2283, 0.4062, 0.0848], ["O", "8f", 0.1152, 0.1122, 0.9156], ["O", "8f", 0.1838, 0.4718, 0.558], ["O", "8f", 0.2163, 0.3626, 0.2825]]}}, "notes_on_the_results": {"notes": ["DFT reaches this structure both by itself and after a learned potential has taken the relaxation's first steps. No distortion of lower symmetry was looked for, except any that an order of spins or orbitals brings, so the crystal may be unstable against one.", "No moments survive from a start with parallel spins.", "The band gap is direct, at a point near k = (0, 0.38, 0). The valence bands are as high at Γ, to within 0.01 eV. Here k is in the reciprocal axes of the conventional cell."]}, "run_times": {"relaxation_and_ground_state": ["The learned potential PET-MAD, first guess at the structure, which DFT may not use (28 atoms): 13 s on 4 vCPUs (Intel Xeon).", "r²SCAN single point, 3 runs (28 atoms): from 8 s (96 k-points) to 10 s (36 k-points, spin-polarised) on 16 vCPUs (AMD EPYC), summing to 27 s.", "r²SCAN relaxation, 3 runs (28 atoms): from 13 s (24 k-points, 9 steps) to 17 s (24 k-points, 12 steps) on 16 vCPUs (AMD EPYC), summing to 44 s.", "r²SCAN single point with band energies, 2 runs (28 atoms, 36 k-points): 6 s (bands at 16 k-points) and 14 s (bands at 68 k-points) on 16 vCPUs (AMD EPYC).", "Together these used 25 vCPU-minutes."]}}